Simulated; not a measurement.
{"title": "Co-reactant's ligand exchange, on hydroxylated hexagonal La₂O₃(0001), with 10.0 OH per nm²: first ZrCl₄ binds at O–H and loses Cl as HCl; and in this step H₂O replaces the grafted group's Cl with OH, releasing HCl", "sort": "co-reactant's ligand exchange", "process": "Steps of this sort occur in a co-reactant's half-cycle of atomic layer deposition. These molecules and this surface are one of many combinations that were calculated for comparison, and need not be a working process.", "equation": "O–ZrCl₃* + H₂O → O–ZrCl₂(OH)* + HCl", "notation": "A star marks what is bound to the surface. The atoms before a grafted atom count the surface's hydrogens that its ligands have taken, and it may be bonded to more.", "surface": "hydroxylated hexagonal La₂O₃(0001), with 10.0 OH per nm², carrying the product of O–H* + ZrCl₄ → O–ZrCl₃* + HCl. Its Zr atom is bonded to one O and two OH of the face's own", "molecules": ["ZrCl₄, zirconium tetrachloride", "H₂O, water", "HCl, hydrogen chloride"], "series": [{"series": "on several surfaces: first ZrCl₄ binds at X–H and loses Cl as HCl; and in this step H₂O replaces the grafted group's Cl with OH, releasing HCl", "what_changes": "the surface", "here": "hydroxylated hexagonal La₂O₃(0001), with 10.0 OH per nm²"}, {"series": "on hydroxylated hexagonal La₂O₃(0001), with 10.0 OH per nm²: first MCl₄ binds at O–H and loses Cl as HCl; and in this step H₂O replaces the grafted group's Cl with OH, releasing HCl", "what_changes": "the central atom M", "here": "Zr"}, {"series": "on hydroxylated hexagonal La₂O₃(0001), with 10.0 OH per nm²: first ZrL₄ binds at O–H and loses L as HL; and in this step H₂O replaces the grafted group's L with OH, releasing HL", "what_changes": "the ligand L", "here": "Cl"}], "method": {"slab": "The slab was cut from the bulk crystal, with 2 layers of five planes, of which the lowest is held. Water was split on it, at places that were sought with the learned potential PET-MAD and ranked in r²SCAN+rVV10. Its top layer is an oxyhydroxide, with one OH in twelve buried. Its back is bare and relaxed. The cell has r²SCAN+rVV10's own lattice constants. The ending has many forms. This is the lowest that a search found in this cell, and an adsorbate may bring about a lower one. For this record DFT relaxed all but the 45 held atoms of the slab's 111 (La₃₆ZrH₁₁O₆₀Cl₃), in a periodic cell of 11.79 by 11.79 Å at 120° (1.20 nm²) that is 27.5 Å high.", "dft": "Plane-wave PAW DFT in our DFT code, with a cutoff of 540 eV (around which the plane waves fade out), the Γ point alone, Gaussian smearing of 0.01 eV and a dipole correction. Each gas is one molecule in a box, at the same cutoff. Structures were converged on r²SCAN+rVV10's own forces, to 0.03 eV/Å unless a doubt says otherwise, by our optimiser, in which a learned potential only chooses the next point. Each energy is then a single point with a search for lower electronic states, magnetic ones included. The values in HSE06-D3(BJ), rev-vdW-DF2, RPBE and ωB97M-V are such single points on r²SCAN+rVV10's structures, and not those methods' own minima or saddles. RPBE has no dispersion term, so can put a state that dispersion binds, as it does a large adsorbed molecule, far too high.", "search": "Paths were searched with the potential PET-MAD (PET-MAD-S 1.6, learned from r²SCAN without spin), with D3(BJ) added. From 11 choices of reacting atoms it relaxed 211 poses with the bonds half made, tried to climb from 33 of them to saddles, and drove the bonds from 20 other starts, and found 20 paths, repeats included. The choices were of these sorts: at the grafted Zr, with the molecule's hydrogen going straight to the Cl; at the grafted Zr, with the molecule's proton passed on by an OH bonded to three La; at the grafted Zr, with the molecule's proton passed on by an OH bonded to two La and one Zr. A second learned potential made 166 further searches for saddles and relaxed 200 poses of the adsorbed gas. 6 of the lowest paths were then tried in DFT. The record gives one that runs downhill from the gas if there is one, and otherwise the lowest, preferring those without side reactions. Each saddle has a negative curvature in DFT, and was followed down on both sides. A lower path, or another reaction altogether, may exist. Any barrier between the gas and the path's start wasn't searched for in DFT.", "zero_point_terms": "They are harmonic, from the vibrations of 13 atoms at and around the reacting bonds, with all the others held. Each is for r²SCAN+rVV10's own states, and needn't suit a method whose value is between others.", "warnings": "The optimiser's points go through the program's interface for dynamics, which can warn of a trajectory's energy whenever the search jumps to an unrelated structure. A real change of electronic state at a given structure shows against its single point, and is then listed as a doubt."}, "known_errors": ["This sort of step missed our check against measurements. Against 4 measured apparent activation energies, of silanes with silica's OH and of water with Al–CH₃, with zero-point terms added, r²SCAN+rVV10 was off by 0.27 eV on average (31% of their mean size), and too low in 2. On the same structures the error was 0.26 eV (30%) in HSE06-D3(BJ), 0.28 eV (33%) in rev-vdW-DF2, 0.48 eV (56%) in RPBE. Of 5 differences over 0.3 eV between those cases, r²SCAN+rVV10 had the right sign in 3, and was off by 0.45 eV (55%) on average. One reference was measured in supercritical CO₂, and one is our slope through two measured rates. No barrier of a metal precursor, or on a nitride, was checked. As a rough test of energies, one molecule's ligand exchanges in r²SCAN+rVV10 released this share of a whole cycle's measured heat, which includes the film's condensation: 72% for Al₂O₃.", "In 97 random steps of this kind, searched with one potential, a second search with twice the tries found a path more than 0.1 eV lower, or one with no barrier, in 16, where barriers averaged 0.9 eV. Three slower ones hadn't ended, and neither search can find a mechanism that wasn't among its routes.", "On our structures, mostly of non-metals, VASP's single points repeated 133 of r²SCAN+rVV10's barriers to 0.008 eV on average (1% of their mean size), and 159 reaction energies to 0.012 eV (1%). A finer k-mesh moved such values by under 0.01 eV on average (under 1%), and by 0.17 eV at most.", "Energies are electronic ones, extrapolated to no smearing, with no zero-point, thermal or entropy terms and no spin–orbit coupling. They hold for this slab and coverage, and the slab's size wasn't varied for this case."], "doubts": ["Some of these results are doubtful; see the notes after them."], "reacting_bonds": {"site_and_mechanism": "at the grafted Zr, with the molecule's hydrogen going straight to the Cl", "bonds_to_form": ["H113–Cl109", "Zr108–O112"], "bonds_to_break": ["O112–H113"], "bonds_free_to_break_or_stay": ["La81–Cl109", "Zr108–Cl109"]}, "outcome": "Two saddles were found on the path. The path's largest rise is from the adsorbed complex to the products apart.", "values": [{"quantity": "barrier", "definition": "The energy of saddle 2 less that of the adsorbed complex. It's the path's largest rise from a minimum to a later saddle. The path itself starts 0.37 eV above the latter, and no barrier between those two was calculated.", "eV": {"r²SCAN+rVV10": 1.1, "HSE06-D3(BJ)": 1.16, "rev-vdW-DF2": 1.05, "RPBE": 0.98, "ωB97M-V": 1.03}, "agreement": "The slab's 4 methods with dispersion span 0.13 eV, or 12% of r²SCAN+rVV10's value.", "zero_point_term_to_add_eV": {"r²SCAN+rVV10": -0.15}}, {"quantity": "saddle's energy from the gas", "definition": "The energy of saddle 2 less that of the reactants apart. It's negative where the saddle lies below the gas's level.", "eV": {"r²SCAN+rVV10": 0.13, "HSE06-D3(BJ)": 0.22, "rev-vdW-DF2": 0.18, "RPBE": 0.58, "ωB97M-V": 0.14}, "agreement": "The slab's 4 methods with dispersion agree on the sign, and span 0.09 eV, or 69% of r²SCAN+rVV10's value. RPBE, without dispersion, has the same sign as r²SCAN+rVV10.", "zero_point_term_to_add_eV": {"r²SCAN+rVV10": -0.05}}, {"quantity": "reverse barrier, out of an earlier well", "definition": "The energy of saddle 1 less that of intermediate 1. It's the largest such rise on the way back from the path's end. Intermediate 1 comes before the step's own change is complete, and from the path's end back to it the largest rise is only 0.13 eV in r²SCAN+rVV10.", "eV": {"r²SCAN+rVV10": 0.2, "HSE06-D3(BJ)": 0.24, "rev-vdW-DF2": 0.22, "RPBE": 0.21, "ωB97M-V": 0.11}, "agreement": "The slab's 4 methods with dispersion span 0.13 eV, or 65% of r²SCAN+rVV10's value.", "zero_point_term_to_add_eV": {"r²SCAN+rVV10": 0.01}}, {"quantity": "largest rise", "definition": "Each method's own largest rise from one state to a later one, between the reactants and the products, among the states that it calculated. In r²SCAN+rVV10 it's from the adsorbed complex to the products apart.", "eV": {"r²SCAN+rVV10": 1.59, "HSE06-D3(BJ)": 1.67, "rev-vdW-DF2": 1.45, "RPBE": 0.98, "ωB97M-V": 1.5}, "agreement": "The slab's 4 methods with dispersion span 0.22 eV, or 14% of r²SCAN+rVV10's value.", "zero_point_term_to_add_eV": {"r²SCAN+rVV10": -0.18}}, {"quantity": "adsorption energy", "definition": "The energy of the adsorbed complex less that of the reactants apart. It's negative where the gas binds. The value includes a change of the surface's own, in which La75–O91 parted. Only places near the reacting sites were searched.", "eV": {"r²SCAN+rVV10": -0.97, "HSE06-D3(BJ)": -0.94, "rev-vdW-DF2": -0.88, "RPBE": -0.4, "ωB97M-V": -0.89}, "agreement": "The slab's 4 methods with dispersion agree on the sign, and span 0.09 eV, or 9% of r²SCAN+rVV10's value. RPBE, without dispersion, has the same sign as r²SCAN+rVV10.", "zero_point_term_to_add_eV": {"r²SCAN+rVV10": 0.1}}, {"quantity": "reaction energy", "definition": "The energy of the products apart less that of the reactants apart. It's negative where the step releases energy. The surface after was relaxed from this path's end, and may not be in its lowest form.", "eV": {"r²SCAN+rVV10": 0.62, "HSE06-D3(BJ)": 0.73, "rev-vdW-DF2": 0.57, "RPBE": 0.55, "ωB97M-V": 0.61}, "agreement": "The slab's 4 methods with dispersion agree on the sign, and span 0.16 eV, or 26% of r²SCAN+rVV10's value. RPBE, without dispersion, has the same sign as r²SCAN+rVV10.", "zero_point_term_to_add_eV": {"r²SCAN+rVV10": -0.08}}, {"quantity": "reaction energy before anything leaves", "definition": "The energy of the path's end less that of the reactants apart.", "eV": {"r²SCAN+rVV10": 0.0, "HSE06-D3(BJ)": 0.11, "rev-vdW-DF2": 0.04, "RPBE": 0.47, "ωB97M-V": 0.11}, "agreement": "The slab's 4 methods with dispersion span 0.11 eV.", "zero_point_term_to_add_eV": {"r²SCAN+rVV10": -0.04}}, {"quantity": "desorption energy of what leaves", "definition": "The energy of the products apart less that of the path's end. It includes the surface's relaxation afterwards, and no barrier to it was searched for.", "eV": {"r²SCAN+rVV10": 0.62, "HSE06-D3(BJ)": 0.62, "rev-vdW-DF2": 0.54, "RPBE": 0.08, "ωB97M-V": 0.5}, "agreement": "The slab's 4 methods with dispersion agree on the sign, and span 0.12 eV, or 19% of r²SCAN+rVV10's value. RPBE, without dispersion, has the same sign as r²SCAN+rVV10.", "zero_point_term_to_add_eV": {"r²SCAN+rVV10": -0.04}}], "rate_constants": {"about": "log₁₀ of rates in s⁻¹ over one saddle at one site, by harmonic transition-state theory. Each takes its method's energies, and r²SCAN+rVV10's quantum vibrations of the atoms that the zero-point terms cover, with those under 50 cm⁻¹ raised to that. The spread is that of the methods with dispersion. It isn't the whole error, since tunnelling, other paths, anharmonic motion and the other atoms' entropy are left out. None is given where a barrier is too low for the theory, or from a molecule that the method binds by under 3kT. They haven't been checked against measurements, and aren't rates of growth or etching.", "tables": [{"of": "From the gas over saddle 2. It's for a free site and an ideal gas at 1 Torr, and holds while adsorbed molecules mostly desorb again. None is given where they would mostly fill the site. The products lie above this saddle, so the whole step can be far slower.", "rates": [{"celsius": 200, "log10_per_second": {"r²SCAN+rVV10": 2.2, "HSE06-D3(BJ)": 1.3, "rev-vdW-DF2": 1.7, "RPBE": -2.6, "ωB97M-V": 2.1}, "spread_in_decades": 0.9}, {"celsius": 300, "log10_per_second": {"r²SCAN+rVV10": 2.4, "HSE06-D3(BJ)": 1.7, "rev-vdW-DF2": 2.0, "RPBE": -1.6, "ωB97M-V": 2.4}, "spread_in_decades": 0.7}, {"celsius": 400, "log10_per_second": {"r²SCAN+rVV10": 2.6, "HSE06-D3(BJ)": 1.9, "rev-vdW-DF2": 2.2, "RPBE": -0.8, "ωB97M-V": 2.5}, "spread_in_decades": 0.7}]}, {"of": "From the adsorbed complex over saddle 2. The molecule can desorb instead, so this doesn't rank gases by how readily they react. The products lie above this saddle, so the whole step can be far slower.", "rates": [{"celsius": 100, "log10_per_second": {"r²SCAN+rVV10": 0.5, "HSE06-D3(BJ)": -0.3, "rev-vdW-DF2": 1.1, "RPBE": 2.1, "ωB97M-V": 1.4}, "spread_in_decades": 1.7}, {"celsius": 200, "log10_per_second": {"r²SCAN+rVV10": 3.3, "HSE06-D3(BJ)": 2.8, "rev-vdW-DF2": 3.9, "RPBE": 4.7, "ωB97M-V": 4.1}, "spread_in_decades": 1.3}, {"celsius": 300, "log10_per_second": {"r²SCAN+rVV10": 5.2, "HSE06-D3(BJ)": 4.7, "rev-vdW-DF2": 5.6, "RPBE": 6.3, "ωB97M-V": 5.9}, "spread_in_decades": 1.2}, {"celsius": 400, "log10_per_second": {"r²SCAN+rVV10": 6.5, "HSE06-D3(BJ)": 6.2, "rev-vdW-DF2": 6.9, "RPBE": 7.5, "ωB97M-V": 7.1}, "spread_in_decades": 0.9}]}, {"of": "Backwards from intermediate 1 over saddle 1.", "rates": [{"celsius": 100, "log10_per_second": {"r²SCAN+rVV10": 9.7, "HSE06-D3(BJ)": 9.1, "rev-vdW-DF2": 9.4, "RPBE": 9.5, "ωB97M-V": 10.8}, "spread_in_decades": 1.7}, {"celsius": 200, "log10_per_second": {"r²SCAN+rVV10": 10.3, "HSE06-D3(BJ)": 9.9, "rev-vdW-DF2": 10.1, "RPBE": 10.2, "ωB97M-V": 11.2}, "spread_in_decades": 1.3}, {"celsius": 300, "log10_per_second": {"r²SCAN+rVV10": 10.8, "HSE06-D3(BJ)": 10.4, "rev-vdW-DF2": 10.6, "RPBE": 10.7, "ωB97M-V": 11.5}, "spread_in_decades": 1.1}, {"celsius": 400, "log10_per_second": {"r²SCAN+rVV10": 11.1, "HSE06-D3(BJ)": 10.8, "rev-vdW-DF2": 10.9, "RPBE": 11.0, "ωB97M-V": 11.7}, "spread_in_decades": 0.9}]}]}, "notes": ["A separate search over sites and conformers found no product of this equation alone that lies more than 0.05 eV below this path's."], "states": {"about": "All of these are r²SCAN+rVV10's, unless a key names another method. An atom's number is its place in the cell, and a bonded neighbour is any atom within about 1.3 times the sum of the covalent radii, which at a saddle can be a mere contact. Energies count from the surface before the step, with any arriving gas far away. An imaginary wavenumber is from DFT's curvature along a direction that the optimiser's model gave, so its size is a lower limit. Stiff vibrations are the harmonic ones above 1300 cm⁻¹, of the atoms around the reacting bonds alone. A slab's gap and edges are those of the whole thin slab at its k-points, surface states and underside included, so they aren't the material's own. Where a molecule has no bound empty level, its LUMO is a state of its box. The dipole is the whole cell's, and is positive where its positive end is on top.", "in_order": [{"state": "the surface before the step", "is": "a minimum", "lengths_Å": {"La81–Cl109": 3.26, "Zr108–Cl109": 2.51}, "stiff_vibrations_per_cm": [3644, 3720], "bonded_neighbours_Å": {"La81": "O82 2.33, O67 2.41, O72 2.49, O86 2.51, O90 2.61, O102 2.77, O65 3.03, Cl109 3.26", "Zr108": "O86 1.94, O93 2.14, O100 2.21, Cl110 2.49, Cl109 2.51, Cl111 2.52", "Cl109": "Zr108 2.51, La81 3.26"}, "bader_charges_e": {"La81": 2.13, "Zr108": 2.55, "Cl109": -0.73}, "gap_eV": {"r²SCAN+rVV10": 3.79, "HSE06-D3(BJ)": 4.81}, "band_edges_from_the_vacuum_eV": {"r²SCAN+rVV10": {"highest_filled": -6.34, "lowest_empty": -2.55}, "HSE06-D3(BJ)": {"highest_filled": -6.97, "lowest_empty": -2.16}}, "dipole_e_Å": -0.47}, {"state": "the arriving gas", "is": "a molecule of H₂O", "lengths_Å": {"O112–H113": 0.96}, "stiff_vibrations_per_cm": [1642, 3811, 3913], "bonded_neighbours_Å": {"O112": "H113 0.96, H114 0.96", "H113": "O112 0.96"}, "bader_charges_e": {"O112": -1.13, "H113": 0.57}, "homo_lumo_gap_eV": {"r²SCAN+rVV10": 7.22, "HSE06-D3(BJ)": 7.97}}, {"state": "the adsorbed complex", "is": "a minimum off the path, the lowest that was found with the gas whole, which may lie at another site", "energy_eV": -0.97, "lengths_Å": {"O112–H113": 0.97, "O112–La75": 2.64, "H114–O91": 1.64}, "stiff_vibrations_per_cm": [1641, 2960, 3628, 3710, 3735], "bonded_neighbours_Å": {"La75": "O82 2.31, O69 2.39, O89 2.41, O70 2.50, O87 2.58, O112 2.64, O65 2.78", "O91": "H94 0.96, La79 2.55, La76 2.56", "O112": "H113 0.97, H114 1.00, La75 2.64", "H113": "O112 0.97", "H114": "O112 1.00"}, "bader_charges_e": {"La75": 2.13, "O91": -1.3, "O112": -1.27, "H113": 0.6, "H114": 0.63, "sum over the atoms from the gas": -0.04}, "gap_eV": {"r²SCAN+rVV10": 3.78, "HSE06-D3(BJ)": 4.82}, "dipole_e_Å": -0.51, "other_bonds_since_the_reactants": "O65–La75 and La75–O112 formed, and La75–O91 parted"}, {"state": "the path's start", "is": "a minimum", "energy_eV": -0.61, "lengths_Å": {"H113–Cl109": 2.54, "Zr108–O112": 2.34, "O112–H113": 0.96, "La81–Cl109": 3.04, "Zr108–Cl109": 2.71}}, {"state": "saddle 1", "is": "a saddle", "energy_eV": -0.54, "lengths_Å": {"H113–Cl109": 2.23, "Zr108–O112": 2.29, "O112–H113": 0.98, "La81–Cl109": 3.06, "Zr108–Cl109": 3.23}, "angles_deg": {"O112–H113–Cl109": 126, "La81–Cl109–H113": 118, "Zr108–Cl109–H113": 57, "H113–O112–Zr108": 109, "Cl109–Zr108–O112": 61}, "imaginary_wavenumber_per_cm": 59, "stiff_vibrations_per_cm": [1517, 3554, 3610, 3682, 3801], "bonded_neighbours_Å": {"La81": "O82 2.33, O67 2.43, O72 2.47, O86 2.57, O90 2.63, O102 2.80, O65 2.97, Cl109 3.06", "Zr108": "O86 1.93, O93 2.10, O100 2.15, O112 2.29, Cl111 2.52, Cl110 2.57", "Cl109": "La81 3.06", "O112": "H114 0.96, H113 0.98, Zr108 2.29", "H113": "O112 0.98"}, "bader_charges_e": {"La81": 2.13, "Zr108": 2.58, "Cl109": -0.79, "O112": -1.24, "H113": 0.63}, "gap_eV": {"r²SCAN+rVV10": 3.77, "HSE06-D3(BJ)": 4.82}, "dipole_e_Å": -0.03}, {"state": "intermediate 1", "is": "a minimum", "energy_eV": -0.73, "lengths_Å": {"H113–Cl109": 1.98, "Zr108–O112": 2.33, "O112–H113": 1.0, "La81–Cl109": 3.97, "Zr108–Cl109": 4.58}, "stiff_vibrations_per_cm": [1605, 3011, 3064, 3634, 3771], "bonded_neighbours_Å": {"La81": "O82 2.33, O67 2.41, O72 2.44, O86 2.48, O90 2.63, O102 2.64", "Zr108": "O86 1.95, O100 2.04, O93 2.14, O112 2.33, Cl110 2.47, Cl111 2.51", "Cl109": "La75 2.99", "O112": "H114 0.97, H113 1.00, Zr108 2.33", "H113": "O112 1.00"}, "bader_charges_e": {"La81": 2.14, "Zr108": 2.59, "Cl109": -0.78, "O112": -1.26, "H113": 0.63}, "gap_eV": {"r²SCAN+rVV10": 4.03, "HSE06-D3(BJ)": 5.06}, "dipole_e_Å": -0.46, "other_bonds_since_the_reactants": "O65–La75 and La75–Cl109 formed, and La75–O91 parted"}, {"state": "saddle 2", "is": "a saddle", "energy_eV": 0.13, "lengths_Å": {"H113–Cl109": 1.31, "Zr108–O112": 2.07, "O112–H113": 2.3, "La81–Cl109": 4.8, "Zr108–Cl109": 4.63}, "angles_deg": {"O112–H113–Cl109": 134, "La81–Cl109–H113": 52, "Zr108–Cl109–H113": 7, "H113–O112–Zr108": 99, "Cl109–Zr108–O112": 41}, "imaginary_wavenumber_per_cm": 336, "stiff_vibrations_per_cm": [2638, 3627, 3745, 3854], "bonded_neighbours_Å": {"La81": "O82 2.33, O67 2.42, O86 2.49, O72 2.52, O90 2.61, O102 2.72, O112 2.81", "Zr108": "O86 1.95, O112 2.07, O93 2.14, O100 2.23, Cl110 2.48, Cl111 2.55", "Cl109": "H113 1.31, La75 3.48", "O112": "H114 0.96, Zr108 2.07, La81 2.81", "H113": "Cl109 1.31"}, "bader_charges_e": {"La81": 2.15, "Zr108": 2.6, "Cl109": -0.39, "O112": -1.29, "H113": 0.37}, "gap_eV": {"r²SCAN+rVV10": 4.01, "HSE06-D3(BJ)": 4.86}, "dipole_e_Å": -0.23, "other_bonds_since_the_reactants": "La75–Cl109 formed"}, {"state": "the path's end", "is": "a minimum", "energy_eV": 0.0, "lengths_Å": {"H113–Cl109": 1.36, "Zr108–O112": 2.06, "O112–H113": 3.0, "La81–Cl109": 4.64, "Zr108–Cl109": 4.51}, "stiff_vibrations_per_cm": [1949, 3561, 3733, 3807], "bonded_neighbours_Å": {"La81": "O82 2.33, O67 2.42, O86 2.48, O72 2.52, O90 2.61, O102 2.75, O112 2.80", "Zr108": "O86 1.95, O112 2.06, O93 2.10, O100 2.26, Cl110 2.48, Cl111 2.62", "Cl109": "H113 1.36, La75 3.39", "O112": "H114 0.96, Zr108 2.06, La81 2.80", "H113": "Cl109 1.36"}, "bader_charges_e": {"La81": 2.14, "Zr108": 2.6, "Cl109": -0.48, "O112": -1.29, "H113": 0.39}, "gap_eV": {"r²SCAN+rVV10": 3.87, "HSE06-D3(BJ)": 4.92}, "dipole_e_Å": -0.3, "other_bonds_since_the_reactants": "La75–Cl109 and La81–O112 formed"}, {"state": "the surface after the step", "is": "a minimum", "lengths_Å": {"Zr108–O112": 2.07}, "stiff_vibrations_per_cm": [3604, 3732, 3841], "bonded_neighbours_Å": {"La81": "8 O at 2.34 to 3.06", "Zr108": "O86 1.95, O112 2.07, O93 2.13, O100 2.26, Cl110 2.49, Cl111 2.53", "O112": "H114 0.96, Zr108 2.07, La81 2.79"}, "bader_charges_e": {"La81": 2.14, "Zr108": 2.59, "O112": -1.28}, "gap_eV": {"r²SCAN+rVV10": 3.95, "HSE06-D3(BJ)": 4.85}, "band_edges_from_the_vacuum_eV": {"r²SCAN+rVV10": {"highest_filled": -6.01, "lowest_empty": -2.06}, "HSE06-D3(BJ)": {"highest_filled": -6.63, "lowest_empty": -1.79}}, "dipole_e_Å": -0.25, "other_bonds_since_the_reactants": "La81–O112 formed"}, {"state": "the leaving gas", "is": "a molecule of HCl", "lengths_Å": {"H113–Cl109": 1.28}, "stiff_vibrations_per_cm": [2974], "bonded_neighbours_Å": {"Cl109": "H113 1.28", "H113": "Cl109 1.28"}, "bader_charges_e": {"Cl109": -0.29, "H113": 0.29}, "homo_lumo_gap_eV": {"r²SCAN+rVV10": 7.77, "HSE06-D3(BJ)": 8.29}}]}, "structures": {"about": "Positions in Å of the reacting groups and the atoms that hold them, with the vacuum along +z. The slab is periodic in its plane, so two bonded atoms may be printed a cell apart. The minima and saddles are r²SCAN+rVV10's.", "the path's start": "La75 8.04 11.66 15.88; La81 3.98 11.44 15.78; O86 4.06 9.09 16.69; O93 1.71 9.45 17.76; O100 3.31 6.79 17.52; Zr108 3.53 8.74 18.52; Cl109 4.71 11.18 18.72; Cl110 2.03 7.19 20.08; Cl111 5.80 7.89 19.27; O112 3.15 9.74 20.61; H113 3.85 10.31 20.94; H114 2.91 9.06 21.25", "saddle 1": "La75 7.98 11.65 15.88; La81 3.96 11.47 15.81; O86 4.12 9.07 16.71; O93 1.82 9.51 17.76; O100 3.23 6.77 17.59; Zr108 3.59 8.68 18.52; Cl109 5.49 11.30 18.46; Cl110 2.10 7.50 20.25; Cl111 5.85 7.82 19.25; O112 3.56 10.12 20.30; H113 4.37 10.67 20.29; H114 3.45 9.68 21.15", "saddle 2": "La75 8.07 11.68 15.91; La81 3.91 11.51 15.90; O86 4.06 9.12 16.58; O93 1.64 9.53 17.58; O100 3.18 6.87 17.60; Zr108 3.50 8.92 18.43; Cl109 7.31 11.41 19.30; Cl110 2.16 8.15 20.38; Cl111 5.83 8.17 19.17; O112 4.07 10.90 18.63; H113 6.30 10.60 19.13; H114 4.01 11.46 19.41", "the path's end": "La75 8.08 11.69 15.92; La81 3.93 11.51 15.86; O86 4.05 9.14 16.57; O93 1.60 9.54 17.58; O100 3.29 6.91 17.61; Zr108 3.44 9.01 18.42; Cl109 7.17 11.44 19.18; Cl110 2.20 7.99 20.32; Cl111 5.84 8.46 19.31; O112 3.83 11.02 18.62; H113 6.63 10.19 19.31; H114 4.57 11.42 19.08"}, "notes_on_the_results": {"doubts": ["In the adsorbed complex, from which the barrier counts, the gas is bonded to La75 and not to the reacting site. It binds there by 0.97 eV in r²SCAN+rVV10, so much of that value may be its release, and not the reaction's own barrier."]}, "run_times": ["search for the lowest product with the learned potential PET-MAD and D3(BJ), 2 runs (113 to 114 atoms): 366 to 396 s each on 16 vCPUs (AMD EPYC, Intel Xeon).", "first guesses at the step's saddles with the learned potential PET-MAD and D3(BJ), 2 runs (113 to 114 atoms): 295 to 482 s each on 16 vCPUs (AMD EPYC).", "relaxations with a learned potential, and not DFT, 3 runs (111 to 114 atoms): 30 to 51 s each on one shared H100.", "checks of the proposed structures with the learned potential PET-MAD and D3(BJ), 3 runs (113 to 114 atoms): 39 to 222 s each on 8 vCPUs (AMD EPYC, Intel Xeon).", "r²SCAN+rVV10 relaxation in our DFT code, with the learned potential PET-MAD choosing the steps, 15 runs (108 to 114 atoms): 40 to 224 s each on 16 vCPUs (AMD EPYC, Intel Xeon).", "r²SCAN+rVV10 single point in our DFT code, with a search for lower electronic states, 20 runs (108 to 114 atoms): 80 to 684 s each on 16 vCPUs (AMD EPYC, AMD EPYC 9755, Intel Xeon).", "r²SCAN+rVV10 relaxation of a molecule in our DFT code, with the learned potential PET-MAD choosing the steps, 3 runs (2 to 5 atoms): 12 to 16 s each on 8 vCPUs (AMD EPYC).", "r²SCAN+rVV10 single point of a molecule in our DFT code, with a search for lower electronic states, 3 runs (2 to 5 atoms): 15 to 25 s each on 8 vCPUs (AMD EPYC).", "search for the step's paths with the learned potential PET-MAD and D3(BJ) (114 atoms): 5,050 s on 16 vCPUs (AMD EPYC).", "searches for saddles and their ends with a learned potential, and not DFT, 3 runs (114 atoms): 48 to 528 s each on one shared H100.", "turning groups about their bonds, with no energies: 3 s on 4 vCPUs (AMD EPYC).", "r²SCAN+rVV10 search for saddles and their ends in our DFT code, with the learned potential PET-MAD choosing the steps, 3 runs (114 atoms): 438 to 1,994 s each on 16 vCPUs (AMD EPYC, Intel Xeon).", "rev-vdW-DF2 single point of a molecule in our DFT code, with a search for lower electronic states, 2 runs (2 to 3 atoms): 11 to 19 s each on 8 vCPUs (AMD EPYC, AMD EPYC 9755).", "RPBE single point of a molecule in our DFT code, with a search for lower electronic states, 2 runs (2 to 3 atoms): 6 to 9 s each on 8 vCPUs (AMD EPYC, AMD EPYC 9755).", "HSE06-D3(BJ) single point of a molecule in our DFT code, with a search for lower electronic states, 2 runs (2 to 3 atoms): 12 to 16 s each on 8 vCPUs (AMD EPYC).", "ωB97M-V single point of a molecule in our DFT code, with a search for lower electronic states, 2 runs (2 to 3 atoms): 34 to 48 s each on 8 vCPUs (AMD EPYC, AMD EPYC 9755).", "rev-vdW-DF2 single point in our DFT code, with a search for lower electronic states, 2 runs (111 to 114 atoms): 85 to 171 s each on 16 vCPUs (AMD EPYC, Intel Xeon Platinum 8124M).", "RPBE single point in our DFT code, with a search for lower electronic states, 2 runs (111 to 114 atoms): 47 to 71 s each on 16 vCPUs (AMD EPYC, AMD EPYC 9755).", "HSE06-D3(BJ) single point in our DFT code, with a search for lower electronic states, 2 runs (111 to 114 atoms): 14 to 15 s each on one H100.", "ωB97M-V single point in our DFT code, with a search for lower electronic states (111 atoms): 1,963 s on 16 vCPUs (Intel Xeon).", "rev-vdW-DF2 single points on 5 structures in our DFT code, with a search for lower electronic states (114 atoms): 572 s on 16 vCPUs (Intel Xeon).", "RPBE single points on 5 structures in our DFT code, with a search for lower electronic states (114 atoms): 247 s on 16 vCPUs (AMD EPYC).", "HSE06-D3(BJ) single points on 5 structures in our DFT code, with a search for lower electronic states (114 atoms): 2,342 s on 16 vCPUs (Intel Xeon).", "ωB97M-V single points on 5 structures in our DFT code, with a search for lower electronic states (114 atoms): 5,581 s on 16 vCPUs (AMD EPYC).", "r²SCAN+rVV10 force constants by finite differences in our DFT code, 7 runs (111 to 114 atoms): 592 to 2,911 s each on 16 vCPUs (AMD EPYC, AMD EPYC 9755, Intel Xeon, Intel Xeon 6975P-C).", "r²SCAN+rVV10 force constants by finite differences in our DFT code, 2 runs (2 to 3 atoms): 35 to 45 s each on 8 vCPUs (AMD EPYC, AMD EPYC 9755).", "ωB97M-V single point in our DFT code, with a search for lower electronic states (114 atoms): 54 s on one H100."]}